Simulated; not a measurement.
{"formula": "LiYF4", "space_group": "I4_1/a", "property": "the elastic constants, and the bulk, shear and Young's moduli, in a hybrid", "method": {"name": "small strains in a hybrid, starting from the crystal as relaxed in r²SCAN0", "program": "dft", "run_in": "r²SCAN0", "as_run": ["The DFT code strained the relaxed crystal in r²SCAN0. Its stresses are corrected for a coarse k-mesh by runs of r²SCAN."], "in_general": "The crystal is strained slightly along each independent direction, in the hybrid that relaxed it and its own magnetic order. Each cell's atoms are relaxed on a coarse k-mesh, and r²SCAN's change of stress on a fine one corrects for that, except in a magnetic or correlated insulator, or where a strain nearly closes r²SCAN's gap. The moduli are Hill's means at 0 K. The DFT code relaxes the crystal and each strained cell's atoms, and gives the stresses. Our own scripts combine them and fit the constants."}, "notes": ["The DFT code strained the relaxed crystal in r²SCAN0. Its stresses are corrected for a coarse k-mesh by runs of r²SCAN."], "values": {"bulk_modulus_in_GPa": 90, "shear_modulus_in_GPa": 36, "Young's_modulus_in_GPa": 95}, "structure": {"origin_choice": 2, "cell": {"a": 5.135, "c": 10.682}, "sites": [["Li", "4a", 0, 0.25, 0.125], ["Y", "4b", 0, 0.25, 0.625], ["F", "16f", 0.1635, 0.0308, 0.794]], "relaxed_in": "r²SCAN0", "starting_structure": "a measured one from the Crystallography Open Database"}, "notes_on_the_results": {"notes": ["Elastic constants in GPa (atoms relaxed under strains of about 1%, x along a and y in the plane of a and b): C₁₁ = 130, C₁₂ = 59.4, C₁₃ = 67.1, C₃₃ = 179, C₄₄ = 43.4, C₆₆ = 25.6, C₁₆ = 13.5.", "A polycrystal, by Hill's mean: bulk modulus 90.5 GPa, shear modulus 35.8 GPa, Young's modulus 94.8 GPa, Poisson's ratio 0.33.", "Held at the hybrid's lattice and not its own, and with its atoms relaxed, r²SCAN gives a bulk modulus of 93.0 GPa and a shear modulus of 33.4 GPa."]}, "run_times": {"this_calculation": ["r²SCAN relaxation in a fixed cell for the elastic constants (12 atoms, 128 k-points, 4 steps): 21 s on 4 vCPUs (AMD EPYC).", "r²SCAN relaxation in a fixed cell for the elastic constants, 4 runs (12 atoms, 128 k-points): from 10 s to 25 s (both of those: 6 steps) on 16 vCPUs, summing to 63 s.", "r²SCAN0 relaxation in a fixed cell for the elastic constants, 4 runs (12 atoms, 3×3×3 k-mesh): from 66 s to 1.9 min (both of those: 3 steps) on 16 vCPUs, summing to 6.2 min.", "r²SCAN single point for the elastic constants, 8 runs (12 atoms): from 2 s (3×3×3 k-mesh) to 9 s (128 k-points) on 4 vCPUs (AMD EPYC), summing to 38 s.", "Together these used 2.0 vCPU-hours."]}}